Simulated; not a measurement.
{"formula": "Zr2CuSi2", "space_group": "C2/m", "property": "orbital make-up of the electronic states", "method": {"name": "r²SCAN, with Löwdin's projections of the states", "program": "our DFT code", "known_error": "In our tests on 61 crystals, our DFT code and VASP agreed within 0.05 eV on a centre and 1 point on a share nine times in ten, but another choice of orbitals often changes a share by 10 to 60% of itself, and typically moves a centre by 0.1 eV, or by 0.3 for an early metal's d and 0.7 for a metal's p."}, "notes": ["Our DFT code projects the states on free atoms' orbitals, made orthogonal by Löwdin's method, and our own script averages over energy, so counts and shares are approximate.", "A shell's centre is the mean energy of the middle 80% of its filled states, over all its element's atoms, and its marks are the means around their 10% and 90% points. Its count includes its share of the bonds, so a formally empty shell has one too.", "Energies are from the Fermi level, and states are counted down to −12 eV, or −17 for Zr 4d and Si 3p. A shell may have gaps between its marks, so its centre is a mean and needn't be a level. Weight in a distant band can pull a mark far out, and the centre too.", "Densities of states are of both spins, and are converged to about 5%, except beside narrow peaks and in dips. Those at the Fermi level are averaged over about 0.1 eV, so beside a steep edge they take in its tail.", "The rest of the states lies in shells that aren't named, such as most elements' outer s, or in no orbital, as between the atoms. Most metals' empty p shells aren't projected on, so their neighbours' counts and shares take in part of that weight."], "structure": {"cell": {"a": 9.976, "b": 3.858, "c": 9.591, "beta": 117.71}, "sites": [["Zr", "4i", 0.0052, 0, 0.1756], ["Zr", "4i", 0.1928, 0, 0.6054], ["Cu", "4i", 0.2857, 0, 0.1512], ["Si", "4i", 0.3593, 0, 0.9346], ["Si", "4i", 0.477, 0, 0.6119]], "relaxed_in": "r²SCAN", "starting_structure": "a calculated one from the Alexandria database"}, "values": {"filled_shells": {"Zr 4d": {"electrons_per_atom": 3.2, "centre_eV": -2.18, "lower_mark_eV": -6.3, "upper_mark_eV": -0.4}, "Cu 3d": {"electrons_per_atom": 9.6, "centre_eV": -4.05, "lower_mark_eV": -5.0, "upper_mark_eV": -2.7}, "Si 3p": {"electrons_per_atom": 3.1, "centre_eV": -3.51, "lower_mark_eV": -6.6, "upper_mark_eV": -1.4}}, "states_at_the_fermi_level_per_eV_per_atom": 0.42, "mean_states_per_eV_per_atom_in_ranges_from_the_fermi_level": {"−1.5 to 0 eV": 0.53, "−0.3 to 0 eV": 0.51, "0 to 0.3 eV": 0.36, "0 to 1.5 eV": 0.35}, "shares_at_the_fermi_level_percent": {"Zr 4d": 72, "Si 3p": 13, "Cu 3d": 6, "the rest": 9}, "states_at_the_fermi_level_per_eV_per_atom_of_its_element": {"Zr 4d": 0.77, "Cu 3d": 0.12, "Si 3p": 0.14}}, "ground_state": {"method": "r²SCAN", "program": "our DFT code", "energy_above_hull_meV_per_atom": 7, "magnetic_order": "none"}, "notes_on_the_results": {"notes": ["Within 1.5 eV of the Fermi level the density of states, per eV and atom and averaged over about 0.1 eV, is highest (0.77) at −1.05 eV. It stays above half of that from −1.28 to −0.68 eV. Within 1.5 eV of the Fermi level it is lowest (0.22) at +0.60 eV."]}, "run_times": {"this_property": ["Our DFT code, r²SCAN single point with density of states (10 atoms, 10×10×10 k-mesh, 19×19×19 k-mesh for the density of states): 85 s on 16 vCPUs (AMD EPYC)."]}}